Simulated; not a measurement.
{"material": "Pm-3m MgAg(110) on P-3m1 PtSe₂(0001)", "family": "joints between two conductors", "design": {"substrate": "PtSe2", "film": "MgAg", "fit": 1}, "method": "One abrupt interface between two stoichiometric slabs in vacuum, at 0 K, with the film strained to the substrate. Indices are on the axes of each space group's standard setting. Each crystal was relaxed beforehand in r²SCAN+rVV10 in VASP. The learned potential PET-MAD ranked its faces and endings, and with D3 chose the arrangement, and but for magnetic metals and some other magnets set the film's thinning and inner displacements and each slab's far face, which DFT holds as they are. r²SCAN+rVV10 in our DFT code (PAW, 480 eV, dipole correction) relaxed up to 6 Å on each side of the interface, and the same atoms of each slab alone, for up to three pairs of endings. The values are those of the pair with the highest work of separation less the cost of its two cuts, which is the potential's less what the bare slabs gain in DFT.", "check_against_measurements": {"summary": "The works were compared with published values for 30 pairs. The 6 pairs of solid elements, whose values rest on estimated surface energies, were 0.27 J/m² off (root mean square), but the 24 of a metal on a carbide, nitride or boride, mostly measured as liquid drops and then raised by 28% (the median by which the solid metals' calculated surface energies exceed their liquids' measured surface tensions), were 1.3 J/m² too high on average, and their differences hardly beat predicting none (1.15 against 1.26 J/m²). The work functions of 41 faces, nearly all of elements, were 0.31 eV off, and 0.11 eV too low on average. Works between other compounds, and the distance, are unchecked. About a fifth of the library was added after this comparison: most of its magnets, ordered alloys and semimetals, every crystal of over 24 atoms, and those with Pr, Nd or a noble gas.", "properties": {"work of separation": {"bar": "missed, with an error in a change of 1.18 J/m², against a bar of 0.45 and 1.44 for predicting no change", "least_change_taken_as_resolved": "1.45 J/m²"}, "contact potential": {"bar": "missed, with an error in a change of 0.41 eV, against a bar of 0.30 and 0.82 for predicting no change", "least_change_taken_as_resolved": "0.45 eV"}}}, "warnings": ["Nothing tests how far the two crystals would react in time, or whether this interface could be grown. Other faces, endings or oxygen contents can give very different values."], "caution": "Some of these results are doubtful; see the notes after them.", "substrate": {"formula": "PtSe2", "space_group": "P-3m1", "lattice_lengths_A": [3.73, 3.73, 5.346], "face": "(0001)", "cells_in_the_ending": 1, "outer_planes_before_relaxing": "Se, Pt at 1.3 Å, Se at 2.6 Å", "on_the_relaxed_bare_face": "each element's outermost atom lies at a depth of 0.0 Å for Se and 1.3 Å for Pt", "bare_work_function_eV": 4.95}, "film": {"formula": "MgAg", "space_group": "Pm-3m", "lattice_lengths_A": [3.286, 3.286, 3.286], "face": "(110)", "cells_in_the_ending": 1, "outer_planes_before_relaxing": "MgAg, MgAg at 2.3 Å", "on_the_relaxed_bare_face": "each element's outermost atom lies at a depth of 0.0 Å for Mg and 0.2 Å for Ag", "note": "The lattice lengths are the unstrained crystal's, and the bare levels the strained film's.", "bare_work_function_eV": 4.19}, "fit": "4 cells of MgAg(110) on 5 of PtSe₂(0001), with [001] along [1-100], in 60.3 Å² and 85 atoms; the film is strained by +0.3% and −1.7% in the plane and +0.9% along its normal", "values": {"work_of_separation_J_per_m2": 1.0, "shortest_distance_across_A": 2.62, "contact_potential_eV": -0.75}, "standard_errors": {"contact_potential_eV": 0.17}, "definitions": {"work_of_separation_J_per_m2": "The energy to part the interface into two relaxed slabs, with the film still strained.", "shortest_distance_across_A": "The shortest distance between an atom of the substrate and one of the film.", "contact_potential_eV": "The film's work function less the substrate's, on the bare faces that join.", "standard_errors": "Rough allowances for tied endings, a field in a slab, charge in r²SCAN's bands or a semimetal's gap on the k-mesh. They aren't statistical, and leave out the method's own error."}, "search": ["the learned potential PET-MAD, with D3's dispersion, relaxed 32 placings, and has a work of separation of 1.25 J/m² for this one", "PtSe₂ ends, before relaxing and in one cell of its face, in Se, Pt at 1.3 Å, Se at 2.6 Å", "MgAg ends, before relaxing and in one cell of its face, in MgAg, MgAg at 2.3 Å"], "other_endings": [], "bonding": "shortest distance across 2.62 Å (Ag–Se, the film's atom first); contacts within 1.17 times their covalent radii and 0.7 Å of both atoms' shortest: Ag–Se 5.0 per nm² at 2.62–2.74 Å, Mg–Se 10.0 per nm² at 2.71–2.97 Å", "structure": {"cell_A": [[0.0, 6.461, 0.0], [-9.326, -3.231, 0.0], [0.0, 0.0, 38.4]], "symbols": "Se Pt Se Se Pt Se Se Pt Se Se Pt Se Se Pt Se Se Pt Se Se Pt Se Se Pt Se Se Pt Se Se Pt Se Se Pt Se Se Pt Se Se Pt Se Se Pt Se Se Pt Se Mg Ag Mg Ag Mg Ag Mg Ag Mg Ag Mg Ag Mg Ag Mg Ag Mg Ag Mg Ag Mg Ag Mg Ag Mg Ag Mg Ag Mg Ag Mg Ag Mg Ag Mg Ag Mg Ag Mg Ag", "substrate_atoms": 45, "positions_from_the_learned_potential_A": [[-5.59, 1.08, 6.78], [-7.46, -0.0, 8.09], [-7.46, 2.15, 9.37], [-5.6, 1.08, 12.07], [-7.46, 0.0, 13.38], [-7.46, 2.15, 14.68], [-5.6, 1.06, 17.26], [-7.46, -0.02, 18.57], [-7.48, 2.12, 19.94], [-1.86, 1.08, 6.78], [-3.72, -0.0, 8.09], [-3.73, 2.15, 9.37], [-1.87, 1.08, 12.07], [-3.73, 0.0, 13.38], [-3.73, 2.15, 14.68], [-1.86, 1.06, 17.25], [-3.73, -0.03, 18.54], [-3.73, 2.12, 19.86], [-3.72, 4.31, 6.78], [-5.59, 3.23, 8.09], [-5.59, -1.08, 9.37], [-3.73, 4.31, 12.07], [-5.6, 3.23, 13.38], [-5.6, -1.08, 14.68], [-3.73, 4.28, 17.25], [-5.6, 3.21, 18.57], [-5.58, -1.06, 19.94], [-7.46, -2.15, 6.78], [-9.32, 3.23, 8.09], [-9.32, -1.08, 9.37], [-7.46, -2.15, 12.07], [0.0, 0.0, 13.38], [-9.33, -1.08, 14.68], [-7.46, -2.17, 17.27], [-0.0, 6.44, 18.56], [-9.31, -1.11, 19.94], [-9.32, 1.08, 6.78], [-1.86, 3.23, 8.09], [-1.86, 5.38, 9.37], [0.0, 4.31, 12.07], [-1.87, 3.23, 13.38], [-1.87, 5.38, 14.68], [-0.0, 4.29, 17.27], [-1.86, 3.21, 18.57], [-1.88, 5.41, 19.93], [-1.43, 3.6, 31.62], [-8.42, -1.24, 31.41], [-8.41, 0.37, 29.16], [-1.42, 1.99, 29.24], [-1.42, 3.6, 26.88], [-8.41, -1.24, 26.88], [-8.39, 0.37, 24.65], [-1.43, 2.02, 24.43], [-1.4, 3.6, 22.0], [-8.41, -1.25, 22.47], [-6.09, 0.37, 31.62], [-3.76, -1.24, 31.41], [-3.75, 0.37, 29.16], [-6.08, -1.24, 29.24], [-6.08, 0.37, 26.88], [-3.75, -1.24, 26.88], [-3.75, 0.36, 24.61], [-6.1, -1.27, 24.43], [-6.07, 0.4, 22.14], [-3.75, -1.29, 22.42], [-1.43, 0.37, 31.62], [-8.42, 1.99, 31.41], [-8.41, -2.86, 29.16], [-1.42, 5.22, 29.24], [-1.42, 0.37, 26.88], [-8.41, 1.99, 26.88], [-8.43, -2.86, 24.65], [-1.4, 5.19, 24.44], [-1.42, 0.39, 22.15], [-8.41, 1.98, 22.47], [-6.09, 3.6, 31.62], [-3.76, 1.99, 31.41], [-3.75, 3.6, 29.16], [-6.08, 1.99, 29.24], [-6.08, 3.6, 26.88], [-3.75, 1.99, 26.88], [-3.75, 3.61, 24.64], [-6.06, 2.02, 24.43], [-6.1, 3.6, 22.0], [-3.74, 2.03, 22.46]], "relaxed_positions_A": [[-5.59, 1.08, 6.78], [-7.46, -0.0, 8.09], [-7.46, 2.15, 9.37], [-5.6, 1.08, 12.07], [-7.46, 0.0, 13.38], [-7.46, 2.15, 14.68], [-5.6, 1.09, 17.24], [-7.45, -0.0, 18.52], [-7.49, 2.14, 19.9], [-1.86, 1.08, 6.78], [-3.72, -0.0, 8.09], [-3.73, 2.15, 9.37], [-1.87, 1.08, 12.07], [-3.73, 0.0, 13.38], [-3.73, 2.15, 14.68], [-1.86, 1.09, 17.24], [-3.73, -0.0, 18.5], [-3.73, 2.12, 19.84], [-3.72, 4.31, 6.78], [-5.59, 3.23, 8.09], [-5.59, -1.08, 9.37], [-3.73, 4.31, 12.07], [-5.6, 3.23, 13.38], [-5.6, -1.08, 14.68], [-3.73, 4.29, 17.23], [-5.6, 3.23, 18.55], [-5.58, -1.03, 19.93], [-7.46, -2.15, 6.78], [-9.32, 3.23, 8.09], [-9.32, -1.08, 9.37], [-7.46, -2.15, 12.07], [0.0, 0.0, 13.38], [-9.33, -1.08, 14.68], [-7.45, -2.15, 17.24], [-0.0, 6.46, 18.52], [-9.29, -1.09, 19.9], [-9.32, 1.08, 6.78], [-1.86, 3.23, 8.09], [-1.86, 5.38, 9.37], [0.0, 4.31, 12.07], [-1.87, 3.23, 13.38], [-1.87, 5.38, 14.68], [-0.01, 4.31, 17.23], [-1.86, 3.23, 18.55], [-1.88, 5.43, 19.93], [-1.42, 3.57, 31.71], [-8.42, -1.28, 31.5], [-8.41, 0.34, 29.26], [-1.42, 1.95, 29.33], [-1.42, 3.57, 26.97], [-8.41, -1.28, 26.97], [-8.39, 0.33, 24.68], [-1.43, 1.98, 24.52], [-1.4, 3.57, 22.07], [-8.4, -1.3, 22.47], [-6.09, 0.34, 31.71], [-3.75, -1.28, 31.5], [-3.75, 0.34, 29.26], [-6.08, -1.28, 29.33], [-6.08, 0.34, 26.97], [-3.75, -1.28, 26.97], [-3.75, 0.33, 24.66], [-6.09, -1.31, 24.53], [-6.07, 0.33, 22.22], [-3.75, -1.34, 22.46], [-1.42, 0.34, 31.71], [-8.42, 1.95, 31.5], [-8.41, -2.9, 29.26], [-1.42, 5.18, 29.33], [-1.42, 0.34, 26.97], [-8.41, 1.95, 26.97], [-8.43, -2.9, 24.68], [-1.41, 5.15, 24.53], [-1.43, 0.33, 22.23], [-8.42, 1.93, 22.47], [-6.09, 3.57, 31.71], [-3.75, 1.95, 31.5], [-3.75, 3.57, 29.26], [-6.08, 1.95, 29.33], [-6.08, 3.57, 26.97], [-3.75, 1.95, 26.97], [-3.75, 3.57, 24.69], [-6.08, 1.98, 24.51], [-6.1, 3.57, 22.07], [-3.75, 1.98, 22.46]], "largest_force_eV_per_A": 0.011}, "notes_on_the_results": {"warnings": ["PtSe₂ has few states at its Fermi level, which its faces, strain or doping can therefore move, and it's calculated without spin–orbit coupling. On this k-mesh its slab shows a gap of 0.34 eV, within which that level is unsure, and the standard errors allow half of it.", "The calculated cell of PtSe₂ differs in shape from its measured one by over 5%, so the fit and the strains may not be the real crystal's."]}, "run_times": ["structure search with the learned potential PET-MAD and D3 (85 atoms): 129 s on 16 vCPUs (AMD EPYC).", "r²SCAN+rVV10 relaxation of a slab in our DFT code, 3 runs (40 to 85 atoms): 79 to 226 s each on 16 vCPUs (Intel Xeon).", "r²SCAN+rVV10 single point of a slab in our DFT code, 3 runs (40 to 85 atoms): 139 to 797 s each on 16 vCPUs (Intel Xeon)."]}